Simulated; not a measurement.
{"subject": "Diffusion of F along the coincidence interface of Cu(111) with N-terminated wurtzite AlN(000-1)", "series": ["Solutes and the host's own atoms diffusing along the coincidence interface of Cu(111) with N-terminated wurtzite AlN(000-1), in which the moving element changes", "Diffusion of F along interfaces of Cu (fcc), in which the liner or cap changes"], "method": "Plane-wave PAW r²SCAN, at a cutoff of 570 eV, with no spin–orbit coupling, zero-point energy, tunnelling or entropy. The periodic cell has 160 sites and one defect, 9.1 Å from its images. Its size is fixed, as are the atoms at its second interface, 14.5 Å away through the Cu and 10.2 Å on the other side. The perfect crystal's cell has 108 sites, and meshes that are about as dense. A learned potential proposed the defect's forms and the hops between them, some of several atoms at once, from 4.5 Å into the Cu, where heights are negative, to 1.0 Å beyond the interface. The guest wasn't tried on the sites of the AlN or inside that, where it may lie lower. An optimiser of ours then relaxed on r²SCAN's forces the forms that might be lowest, and the forms and saddles of the lowest routes, aiming at 0.03 eV/Å, on 6 k-points and with a Gaussian smearing of 0.25 eV. Those runs had no spin. It passed by those of the host's hops that the potential, corrected by the case's DFT results, put about 0.3 eV or more under their route's top. Hops in which atoms pass from site to site in a ring round the cell were left out. Each relaxed hop was traced from end to end, in steps that move no atom by more than about 1 Å, so a short one may have no points but its ends and its top. No frequencies were calculated. Each energy is a single point on 34 k-points, with a search for lower electronic states, extrapolated from a smearing of 0.15 eV. There the program solves a few k-points and interpolates to the rest, and the search's trials take a coarser mesh. The other methods are such single points on r²SCAN's deciding structures, on 34 k-points, scaled to their own volume of Cu: PBEsol (510 eV, lengths × 0.9964) and RPBE (510 eV, lengths × 1.0269). Lengths, charges and moments are r²SCAN's. A route is a chain of hops that carries F on without end, at least partly along the named direction, and its migration barrier is its highest point over that defect's lowest form. A guest and its vacancy or extra atom travel together, within about half the cell's width, so routes on which they part are left out. Each activation energy counts from the lowest state in its own cell, so where the interface binds the mover it can have a higher one than the crystal and still carry more. An activation energy adds the cost of forming that defect from the lowest state of F in the same cell, with the host's atoms taken from or given to the perfect crystal.", "known_errors": "In random cases without a gap, a second search, twice as hard and on another potential, changed the easiest direction's value by 0.03 eV on average (2% of the mean value), and by over 0.1 eV in 4 of 32, and the other direction's by 0.02 eV on average (1% of the mean value), and by over 0.1 eV in 3 of 32. In tests, mostly of metals' grain boundaries, a new search in a cell of about twice the area changed the easiest direction's value by 0.15 eV on average (8% of the mean value), and by over 0.1 eV in 7 of 12, and the other direction's by 0.13 eV on average (6% of the mean value), and by over 0.1 eV in 3 of 11. One ordered boundary or interface at 0 K isn't a real one, which is more disordered and has many routes.", "lab_check": "This sort missed its lab check, of activation energies along wires' interfaces. Differences between liners or caps were off by 0.39 eV, or 128% of their measured size. Real liners and caps are often amorphous, and ours are crystals.", "clean_interface": {"method": "r²SCAN", "surface_cells_of_wire_and_partner": [13, 9], "angle_between_their_shortest_lattice_vectors_deg": 13.9, "wire_strain_percent": 0, "partner_principal_strains_percent": [-2.2, -2.2], "wire_thickness_A": 14.5, "partner_thickness_A": 10.3, "wire_atoms_in_a_full_layer": 13, "wire_atoms_added_at_the_interface": -3, "wires_outer_layers": [{"atoms": 10, "spacing_from_the_partners_first_layer_A": 1.85}], "pairs_across_the_interface": {"Cu-Al": {"shortest_A": 2.76, "within_3.04_A": {"pairs_per_nm2": 25.0, "mean_A": 2.9}}, "Cu-N": {"shortest_A": 1.92, "within_2.44_A": {"pairs_per_nm2": 16.7, "mean_A": 2.06}}}, "work_of_parting_one_layer_within_the_wire_J_m2": 3.4, "found_by": "learned potentials' searches over translations and the number of the wire's atoms, with the lowest forms relaxed in r²SCAN. The orientation and termination were chosen, and the interface was kept sharp."}, "doubts": ["Some of these results are doubtful; see the notes after them."], "in_the_perfect_crystal": [{"defect": "F on a site", "searched": {"PET-MAD": {"starts": 5, "forms": 1}, "r²SCAN": {"forms": 1}}, "forms": [{"form": "A", "F": {"neighbours_A": {"Cu": [2.23, 2.36, 2.4, 2.41, 2.45, 2.55, 2.61, 2.7, 2.73, 2.75, 2.78, 2.89]}, "next_atom_beyond_those_A": 3.32, "Voronoi_volume_A3": 11.7, "from_the_nearest_Cu_site_A": 0.36, "Bader_charge_e": -0.75}, "over_the_lowest_form_eV": {"r²SCAN": 0.0}}], "lowest_form_over_the_lowest_state_of_F_here_eV": {"r²SCAN": 0.0, "PBEsol": 0.0, "RPBE": 0.0}}, {"defect": "F in place of Cu, with one Cu vacancy", "searched": {"PET-MAD": {"starts": 20, "forms": 7, "paths": 67}, "r²SCAN": {"forms": 2, "paths": 1, "further_tops_looked_at": 2}}, "forms": [{"form": "A", "F": {"neighbours_A": {"Cu": [2.17, 2.17, 2.18, 2.18]}, "next_atom_beyond_those_A": 2.86, "Voronoi_volume_A3": 13.8, "from_the_nearest_Cu_site_A": 1.26, "Bader_charge_e": -0.76}, "emptiest_Cu_site_before_it_was_emptied": {"neighbours_A": {"Cu": [2.53, 2.53, 2.53, 2.53, 2.53, 2.53, 2.53, 2.53, 2.53, 2.53, 2.53, 2.53]}, "next_atom_beyond_those_A": 3.58, "Voronoi_volume_A3": 11.4}, "nearest_atom_to_that_site_now_A": 1.27, "F_to_that_A": 1.27, "over_the_lowest_form_eV": {"r²SCAN": 0.0}}, {"form": "B", "F": {"neighbours_A": {"Cu": [2.22, 2.24, 2.35, 2.46, 2.48, 2.57, 2.65, 2.69, 2.7]}, "next_atom_beyond_those_A": 2.8, "Voronoi_volume_A3": 11.7, "from_the_nearest_Cu_site_A": 0.42, "Bader_charge_e": -0.76}, "emptiest_Cu_site_before_it_was_emptied": {"neighbours_A": {"Cu": [2.53, 2.53, 2.53, 2.53, 2.53, 2.53, 2.53, 2.53, 2.53, 2.53, 2.53, 2.53]}, "next_atom_beyond_those_A": 3.58, "Voronoi_volume_A3": 11.4}, "nearest_atom_to_that_site_now_A": 2.46, "F_to_that_A": 4.62, "over_the_lowest_form_eV": {"r²SCAN": 0.69}}], "lowest_form_over_the_lowest_state_of_F_here_eV": {"r²SCAN": 0.45, "PBEsol": 0.59, "RPBE": 0.4}, "main_hops": [{"hop": 1, "between_forms": ["A", "B"], "atoms_that_move_A": [["Cu", 2.44], ["F", 1.36]], "F_at_the_top": {"neighbours_A": {"Cu": [2.08, 2.16, 2.25, 2.45, 2.47, 2.63]}, "next_atom_beyond_those_A": 2.83, "Voronoi_volume_A3": 12.4, "Bader_charge_e": -0.76}, "top_over_its_two_ends_eV": {"r²SCAN": [1.04, 0.35]}, "top_over_the_lowest_form_eV": {"r²SCAN": 1.04}}], "lowest_route_in_any_direction": {"hops_in_a_repeat": 6, "repeat_A": 2.53, "highest_hop": 1, "migration_barrier_eV": {"r²SCAN": 1.04, "PBEsol": 1.06, "RPBE": 0.91}}}, {"defect": "F as an interstitial", "searched": {"PET-MAD": {"starts": 23, "forms": 2, "paths": 8}, "r²SCAN": {"forms": 2, "paths": 1}}, "forms": [{"form": "A", "F": {"neighbours_A": {"Cu": [2.05, 2.06, 2.06, 2.06, 2.06, 2.06]}, "next_atom_beyond_those_A": 3.12, "Voronoi_volume_A3": 8.6, "Bader_charge_e": -0.8}, "over_the_lowest_form_eV": {"r²SCAN": 0.0}}, {"form": "B", "F": {"neighbours_A": {"Cu": [1.92, 1.92, 1.93, 1.93]}, "next_atom_beyond_those_A": 2.99, "Voronoi_volume_A3": 9.8, "Bader_charge_e": -0.76}, "over_the_lowest_form_eV": {"r²SCAN": 0.01}}], "lowest_form_over_the_lowest_state_of_F_here_eV": {"r²SCAN": 0.9, "PBEsol": 1.0, "RPBE": 0.87}, "main_hops": [{"hop": 1, "between_forms": ["B", "A"], "atoms_that_move_A": [["F", 1.56]], "F_at_the_top": {"neighbours_A": {"Cu": [1.91, 1.92, 1.92]}, "next_atom_beyond_those_A": 2.33, "Voronoi_volume_A3": 9.3, "Bader_charge_e": -0.78}, "top_over_its_two_ends_eV": {"r²SCAN": [0.2, 0.21]}, "top_over_the_lowest_form_eV": {"r²SCAN": 0.21}}], "lowest_route_in_any_direction": {"hops_in_a_repeat": 2, "repeat_A": 2.53, "highest_hop": 1, "migration_barrier_eV": {"r²SCAN": 0.21, "PBEsol": 0.21, "RPBE": 0.16}}}], "at_the_interface": [{"defect": "F on a site", "searched": {"PET-MAD": {"starts": 25, "forms": 10}, "r²SCAN": {"forms": 2}}, "forms": [{"form": "A", "F": {"height_A": -1.52, "neighbours_A": {"Cu": [2.13, 2.13, 2.13, 2.43, 2.43, 2.44]}, "next_atom_beyond_those_A": 3.02, "Voronoi_volume_A3": 13.0, "from_the_nearest_Cu_site_A": 0.72, "Bader_charge_e": -0.75}, "over_the_lowest_form_eV": {"r²SCAN": 0.0}}, {"form": "B", "F": {"height_A": -1.46, "neighbours_A": {"Cu": [2.11, 2.14, 2.27, 2.32, 2.33]}, "next_atom_beyond_those_A": 2.66, "Voronoi_volume_A3": 13.1, "from_the_nearest_Cu_site_A": 1.63, "Bader_charge_e": -0.75}, "host_atoms_well_off_their_sites": 1, "over_the_lowest_form_eV": {"r²SCAN": 0.07}}], "lowest_form_over_the_lowest_state_of_F_here_eV": {"r²SCAN": 0.09, "PBEsol": 0.22, "RPBE": 0.0}}, {"defect": "F in place of Cu, with one Cu vacancy", "searched": {"PET-MAD": {"starts": 192, "forms": 173, "paths": 607}, "r²SCAN": {"forms": 11, "paths": 6, "further_tops_looked_at": 16}}, "forms": [{"form": "A", "F": {"height_A": -1.81, "neighbours_A": {"Cu": [2.01, 2.04, 2.07]}, "next_atom_beyond_those_A": 2.64, "Voronoi_volume_A3": 14.3, "from_the_nearest_Cu_site_A": 1.06, "Bader_charge_e": -0.76}, "emptiest_Cu_site_before_it_was_emptied": {"height_A": -2.9, "neighbours_A": {"Cu": [2.42, 2.5, 2.51, 2.51, 2.51, 2.53, 2.55, 2.55, 2.55, 2.55, 2.57]}, "next_atom_beyond_those_A": 3.43, "Voronoi_volume_A3": 12.1}, "nearest_atom_to_that_site_now_A": 1.62, "F_to_that_A": 1.62, "host_atoms_well_off_their_sites": 1, "over_the_lowest_form_eV": {"r²SCAN": 0.0}}, {"form": "B", "F": {"height_A": -1.81, "neighbours_A": {"Cu": [2.04, 2.05, 2.1]}, "next_atom_beyond_those_A": 2.54, "Voronoi_volume_A3": 14.3, "from_the_nearest_Cu_site_A": 1.46, "Bader_charge_e": -0.76}, "emptiest_Cu_site_before_it_was_emptied": {"height_A": -0.8, "neighbours_A": {"N": [2.41, 2.41, 2.41], "Cu": [2.44, 2.44, 2.44, 2.55, 2.55, 2.55], "Al": [2.88, 2.88, 2.88]}, "next_atom_beyond_those_A": 3.63, "Voronoi_volume_A3": 13.0}, "nearest_atom_to_that_site_now_A": 1.65, "F_to_that_A": 1.65, "host_atoms_well_off_their_sites": 1, "over_the_lowest_form_eV": {"r²SCAN": 0.04}}, {"form": "C", "F": {"height_A": -1.8, "neighbours_A": {"Cu": [2.04, 2.06, 2.06]}, "next_atom_beyond_those_A": 2.6, "Voronoi_volume_A3": 14.9, "from_the_nearest_Cu_site_A": 1.52, "Bader_charge_e": -0.76}, "emptiest_Cu_site_before_it_was_emptied": {"height_A": -0.8, "neighbours_A": {"N": [2.41, 2.41, 2.41], "Cu": [2.44, 2.44, 2.44, 2.55, 2.55, 2.55], "Al": [2.88, 2.88, 2.88]}, "next_atom_beyond_those_A": 3.63, "Voronoi_volume_A3": 13.0}, "nearest_atom_to_that_site_now_A": 2.12, "F_to_that_A": 2.19, "host_atoms_well_off_their_sites": 1, "over_the_lowest_form_eV": {"r²SCAN": 0.07}}, {"form": "D", "F": {"height_A": -1.81, "neighbours_A": {"Cu": [2.0, 2.08, 2.22, 2.47]}, "next_atom_beyond_those_A": 2.91, "Voronoi_volume_A3": 14.9, "from_the_nearest_Cu_site_A": 1.63}, "emptiest_Cu_site_before_it_was_emptied": {"height_A": -0.92, "neighbours_A": {"N": [1.98]}, "next_atom_beyond_those_A": 2.42, "Voronoi_volume_A3": 12.8}, "nearest_atom_to_that_site_now_A": 1.64, "F_to_that_A": 4.38, "host_atoms_well_off_their_sites": 3, "over_the_lowest_form_eV": {"r²SCAN": 0.62}}, {"form": "E", "F": {"height_A": -2.16, "neighbours_A": {"Cu": [1.93, 2.2, 2.42]}, "next_atom_beyond_those_A": 2.59, "Voronoi_volume_A3": 13.6, "from_the_nearest_Cu_site_A": 0.82}, "emptiest_Cu_site_before_it_was_emptied": {"height_A": -0.92, "neighbours_A": {"N": [1.98]}, "next_atom_beyond_those_A": 2.42, "Voronoi_volume_A3": 12.8}, "nearest_atom_to_that_site_now_A": 1.7, "F_to_that_A": 4.1, "host_atoms_well_off_their_sites": 2, "over_the_lowest_form_eV": {"r²SCAN": 0.65}}, {"form": "F", "F": {"height_A": -2.6, "neighbours_A": {"Cu": [1.86, 2.21, 2.29, 2.43]}, "next_atom_beyond_those_A": 3.11, "Voronoi_volume_A3": 15.2, "from_the_nearest_Cu_site_A": 1.28}, "emptiest_Cu_site_before_it_was_emptied": {"height_A": -2.92, "neighbours_A": {"Cu": [2.49, 2.49, 2.49, 2.49, 2.49, 2.49, 2.54, 2.54, 2.54, 2.57, 2.57, 2.57]}, "next_atom_beyond_those_A": 3.6, "Voronoi_volume_A3": 11.3}, "nearest_atom_to_that_site_now_A": 1.3, "F_to_that_A": 1.3, "host_atoms_well_off_their_sites": 2, "over_the_lowest_form_eV": {"r²SCAN": 0.66}}], "lowest_form_over_the_lowest_state_of_F_here_eV": {"r²SCAN": 0.56, "PBEsol": 0.77, "RPBE": 0.39}, "main_hops": [{"hop": 1, "between_forms": ["E", "F"], "atoms_that_move_A": [["Cu", 2.45], ["Cu", 2.44], ["F", 1.54]], "F_at_the_top": {"height_A": -2.64, "neighbours_A": {"Cu": [1.86]}, "next_atom_beyond_those_A": 2.28, "Voronoi_volume_A3": 13.4}, "top_over_its_two_ends_eV": {"r²SCAN": [0.6, 0.58]}, "top_over_the_lowest_form_eV": {"r²SCAN": 1.24}}, {"hop": 2, "between_forms": ["D", "F"], "atoms_that_move_A": [["Cu", 3.37], ["F", 0.97], ["Cu", 0.81]], "F_at_the_top": {"height_A": -1.85, "neighbours_A": {"Cu": [2.0, 2.04, 2.18]}, "next_atom_beyond_those_A": 2.54, "Voronoi_volume_A3": 15.0, "Bader_charge_e": -0.76}, "top_over_its_two_ends_eV": {"r²SCAN": [0.68, 0.64]}, "top_over_the_lowest_form_eV": {"r²SCAN": 1.3}}], "lowest_route_along_[-101]": {"hops_in_a_repeat": 14, "repeat_A": {"[-101]": 8.85, "[1-21]": 2.19}, "highest_hop": 2, "migration_barrier_eV": {"r²SCAN": 1.3, "PBEsol": 1.31, "RPBE": 1.3}}, "lowest_route_along_[1-21]": {"hops_in_a_repeat": 14, "repeat_A": {"[-101]": 8.85, "[1-21]": 2.19}, "highest_hop": 2, "migration_barrier_eV": {"r²SCAN": 1.3, "PBEsol": 1.31, "RPBE": 1.3}}}, {"defect": "F as an interstitial", "searched": {"PET-MAD": {"starts": 138, "forms": 61, "paths": 728}, "r²SCAN": {"forms": 13, "paths": 7, "further_tops_looked_at": 55}}, "forms": [{"form": "A", "F": {"height_A": -1.39, "neighbours_A": {"Cu": [2.06, 2.14, 2.14]}, "next_atom_beyond_those_A": 2.44, "Voronoi_volume_A3": 12.2}, "atoms_between_sites": ["Cu", "Cu", "F"], "host_atoms_well_off_their_sites": 2, "over_the_lowest_form_eV": {"r²SCAN": 0.0}}, {"form": "B", "F": {"height_A": -1.3, "neighbours_A": {"Cu": [2.0, 2.1, 2.14]}, "next_atom_beyond_those_A": 2.4, "Voronoi_volume_A3": 11.9}, "over_the_lowest_form_eV": {"r²SCAN": 0.03}}, {"form": "C", "F": {"height_A": -1.42, "neighbours_A": {"Cu": [2.04, 2.19, 2.23, 2.27, 2.43]}, "next_atom_beyond_those_A": 2.79, "Voronoi_volume_A3": 12.4}, "antisites": ["F on Cu"], "atoms_between_sites": ["Cu", "Cu", "Cu"], "host_atoms_well_off_their_sites": 2, "over_the_lowest_form_eV": {"r²SCAN": 0.05}}, {"form": "D", "F": {"height_A": -1.33, "neighbours_A": {"Cu": [2.07, 2.1, 2.18, 2.37, 2.39]}, "next_atom_beyond_those_A": 2.73, "Voronoi_volume_A3": 12.4}, "atoms_between_sites": ["Cu", "F"], "host_atoms_well_off_their_sites": 1, "over_the_lowest_form_eV": {"r²SCAN": 0.06}}, {"form": "E", "F": {"height_A": -1.35, "neighbours_A": {"Cu": [2.08, 2.17, 2.18, 2.31, 2.45]}, "next_atom_beyond_those_A": 2.7, "Voronoi_volume_A3": 12.1}, "atoms_between_sites": ["Cu", "Cu", "Cu", "F"], "host_atoms_well_off_their_sites": 3, "over_the_lowest_form_eV": {"r²SCAN": 0.14}}, {"form": "F", "F": {"height_A": -1.18, "neighbours_A": {"Cu": [1.89]}, "next_atom_beyond_those_A": 2.32, "Voronoi_volume_A3": 13.4}, "atoms_between_sites": ["Cu", "Cu", "Cu", "F"], "host_atoms_well_off_their_sites": 3, "over_the_lowest_form_eV": {"r²SCAN": 0.19}}], "lowest_form_over_the_lowest_state_of_F_here_eV": {"r²SCAN": 0.0, "PBEsol": 0.0, "RPBE": 0.17}, "main_hops": [{"hop": 1, "between_forms": ["D", "E"], "atoms_that_move_A": [["Cu", 1.31]], "Cu_at_the_top": {"height_A": -0.95, "neighbours_A": {"N": [2.01], "Cu": [2.29, 2.32, 2.41, 2.43]}, "next_atom_beyond_those_A": 2.71, "Voronoi_volume_A3": 13.2}, "top_over_its_two_ends_eV": {"r²SCAN": [0.15, 0.07]}, "top_over_the_lowest_form_eV": {"r²SCAN": 0.21}}, {"hop": 2, "between_forms": ["A", "F"], "atoms_that_move_A": [["F", 1.55], ["Cu", 1.35]], "F_at_the_top": {"height_A": -1.44, "neighbours_A": {"Cu": [2.09, 2.11, 2.14, 2.24, 2.36]}, "next_atom_beyond_those_A": 2.63, "Voronoi_volume_A3": 11.7}, "top_over_its_two_ends_eV": {"r²SCAN": [0.24, 0.05]}, "top_over_the_lowest_form_eV": {"r²SCAN": 0.24}}, {"hop": 3, "between_forms": ["E", "B"], "atoms_that_move_A": [["Cu", 1.82], ["F", 1.61], ["Cu", 1.4]], "F_at_the_top": {"height_A": -1.41, "neighbours_A": {"Cu": [2.09, 2.1, 2.15, 2.28, 2.44, 2.53]}, "next_atom_beyond_those_A": 2.84, "Voronoi_volume_A3": 12.2}, "top_over_its_two_ends_eV": {"r²SCAN": [0.15, 0.25]}, "top_over_the_lowest_form_eV": {"r²SCAN": 0.28}}, {"hop": 4, "between_forms": ["C", "C"], "atoms_that_move_A": [["Cu", 2.41], ["Cu", 1.96], ["Cu", 0.99]], "Cu_at_the_top": {"height_A": -0.82, "neighbours_A": {"N": [2.11, 2.45], "Cu": [2.27, 2.31, 2.39, 2.6, 2.65, 2.67, 2.74], "Al": [2.58]}, "next_atom_beyond_those_A": 3.05, "Voronoi_volume_A3": 11.9}, "top_over_its_two_ends_eV": {"r²SCAN": [0.31, 0.31]}, "top_over_the_lowest_form_eV": {"r²SCAN": 0.36}}], "lowest_route_along_[-101]": {"hops_in_a_repeat": 11, "repeat_A": {"[-101]": 6.32, "[1-21]": 6.57}, "highest_hop": 4, "migration_barrier_eV": {"r²SCAN": 0.36, "PBEsol": 0.45, "RPBE": 0.27}}, "lowest_route_along_[1-21]": {"hops_in_a_repeat": 11, "repeat_A": {"[-101]": 6.32, "[1-21]": 6.57}, "highest_hop": 4, "migration_barrier_eV": {"r²SCAN": 0.36, "PBEsol": 0.45, "RPBE": 0.27}}}], "result": {"in the perfect crystal": {"carried_in_r²SCAN_by": "F as an interstitial", "activation_energy_eV": {"r²SCAN": 1.11, "PBEsol": 1.21, "RPBE": 1.04}}, "along [-101]": {"carried_in_r²SCAN_by": "F as an interstitial", "activation_energy_eV": {"r²SCAN": 0.36, "PBEsol": 0.45, "RPBE": 0.45}}, "along [1-21]": {"carried_in_r²SCAN_by": "F as an interstitial", "activation_energy_eV": {"r²SCAN": 0.36, "PBEsol": 0.45, "RPBE": 0.45}}, "segregation_energy_eV_negative_if_bound": {"r²SCAN": -1.22, "PBEsol": -1.28, "RPBE": -1.2}, "easiest_top_over_the_lowest_state_in_the_perfect_crystal_eV": {"r²SCAN": -0.86, "PBEsol": -0.84, "RPBE": -0.76}, "easiest_direction_less_the_perfect_crystal_eV": {"r²SCAN": -0.75, "PBEsol": -0.76, "RPBE": -0.59}, "agreement": "The methods agree on the sign. In r²SCAN, PBEsol and RPBE the activation energy is lower along the interface. They span 0.17 eV, or 22% of the largest.", "with_the_segregation_energy_counted": {"about": "That difference plus the segregation energy is the change in the activation energy of the flux of F, while it's dilute and in equilibrium with the perfect crystal. A strongly bound one soon fills its sites, and then gains less.", "easiest_direction_less_the_perfect_crystal_eV": {"r²SCAN": -1.97, "PBEsol": -2.05, "RPBE": -1.79}, "agreement": "The methods agree on the sign. In r²SCAN, PBEsol and RPBE that flux has a lower activation energy along the interface. They span 0.26 eV, or 13% of the largest."}, "log10_rates": {"about": "The common logarithm of (kT/h) exp(−E/kT), per second, with that activation energy as E. The prefactor is assumed, and entropies and correlation are left out, so it may be off by a few powers of ten.", "at_100_C": {"easiest direction": {"r²SCAN": 8.0, "PBEsol": 6.8, "RPBE": 6.8, "spread": 1.2}, "perfect crystal": {"r²SCAN": -2.1, "PBEsol": -3.5, "RPBE": -1.2, "spread": 2.3}}, "at_400_C": {"easiest direction": {"r²SCAN": 10.5, "PBEsol": 9.8, "RPBE": 9.8, "spread": 0.7}, "perfect crystal": {"r²SCAN": 4.8, "PBEsol": 4.1, "RPBE": 5.4, "spread": 1.3}}}}, "structures": {"of": "F as an interstitial, at the interface, relaxed in r²SCAN", "cell_A": [[8.849, 2.1896, 0.0], [-6.3207, 6.5687, 0.0], [0.0, 0.0, 24.7168]], "interface_at_z_A": 12.36, "symbols": "Cu Cu Cu Cu Cu Cu Cu Cu Cu Cu Cu Cu Cu N N N N N N N N N Al Al Al Al Al Al Al Al Al Cu Cu Cu Cu Cu Cu Cu Cu Cu Cu Cu Cu Cu Cu Cu Cu Cu Cu Cu Cu Cu Cu Cu Cu Cu Cu Cu Cu Cu Cu Cu Cu Cu Cu Cu Cu Cu Cu Cu Cu Cu Cu Cu Cu Cu Cu Cu Cu Cu Cu Cu Cu Cu Cu Cu Cu Cu Cu Cu Cu Cu Cu Cu Cu Cu Cu Cu Cu Cu Cu Cu Cu Cu Cu Cu N N N N N N N N N Al Al Al Al Al Al Al Al Al N N N N N N N N N Al Al Al Al Al Al Al Al Al N N N N N N N N N Al Al Al Al Al Al Al Al Al F", "lowest_form_A": [[5.06, 5.32, 23.73], [-5.07, 5.36, 23.77], [-0.0, 0.98, 23.82], [-1.25, 3.17, 23.73], [-2.55, 5.35, 23.73], [2.51, 0.97, 23.88], [1.28, 3.16, 23.88], [0.02, 5.35, 23.77], [-1.28, 7.52, 23.82], [3.79, 3.14, 23.88], [2.55, 5.34, 23.82], [1.26, 7.53, 23.75], [6.32, 3.14, 23.77], [-2.94, 5.58, 20.79], [-0.85, 3.39, 20.79], [-0.0, 6.32, 20.79], [1.27, 1.2, 20.8], [2.1, 4.13, 20.8], [2.95, 7.04, 20.79], [4.22, 1.95, 20.8], [5.05, 4.87, 20.79], [7.16, 2.67, 20.79], [-3.35, 7.28, 21.42], [-1.26, 5.09, 21.43], [-0.41, 8.02, 21.44], [0.83, 2.9, 21.42], [1.68, 5.84, 21.44], [2.53, 8.74, 21.44], [3.79, 3.66, 21.42], [-4.21, 4.38, 21.43], [6.73, 4.37, 21.43], [6.36, 4.61, 1.12], [-3.77, 4.6, 1.12], [-5.04, 6.79, 1.19], [0.02, 2.42, 1.18], [-1.24, 4.62, 1.12], [-2.5, 6.79, 1.17], [2.56, 2.42, 1.21], [1.29, 4.63, 1.18], [0.04, 6.8, 1.16], [5.1, 2.41, 1.18], [3.83, 4.61, 1.17], [2.55, 6.8, 1.16], [7.62, 2.41, 1.16], [-1.22, 1.68, 3.22], [-2.47, 3.88, 3.19], [-3.73, 6.06, 3.21], [1.31, 1.68, 3.23], [0.05, 3.88, 3.22], [-1.21, 6.06, 3.21], [3.85, 1.68, 3.23], [2.58, 3.88, 3.23], [1.32, 6.07, 3.23], [6.38, 1.69, 3.23], [5.12, 3.88, 3.21], [3.85, 6.07, 3.21], [2.58, 8.25, 3.23], [-2.44, 5.33, 5.28], [2.6, 0.95, 5.27], [1.35, 3.15, 5.28], [0.08, 5.33, 5.28], [-1.18, 7.52, 5.28], [3.88, 3.14, 5.27], [2.61, 5.34, 5.28], [1.35, 7.53, 5.28], [6.4, 3.15, 5.29], [5.15, 5.34, 5.28], [-4.97, 5.33, 5.28], [0.08, 0.96, 5.29], [-1.18, 3.15, 5.28], [-1.17, 4.61, 7.36], [-2.44, 6.8, 7.32], [2.64, 2.4, 7.34], [1.36, 4.61, 7.34], [0.12, 6.81, 7.34], [5.17, 2.4, 7.33], [3.9, 4.58, 7.32], [2.64, 6.79, 7.33], [7.71, 2.4, 7.35], [6.44, 4.6, 7.36], [-3.69, 4.58, 7.36], [-4.95, 6.78, 7.34], [0.12, 2.42, 7.34], [0.17, 3.92, 9.36], [-1.12, 6.18, 9.35], [3.92, 1.71, 9.43], [2.62, 3.86, 9.41], [1.36, 6.1, 9.41], [6.51, 1.75, 9.45], [5.18, 3.85, 9.37], [3.87, 5.97, 9.39], [2.73, 8.17, 9.45], [-1.07, 1.63, 9.38], [-2.48, 3.87, 9.43], [-3.62, 6.02, 9.42], [1.42, 1.62, 9.41], [1.33, 2.98, 11.42], [-1.93, 5.37, 11.44], [-1.03, 7.76, 11.44], [3.89, 3.32, 11.42], [2.41, 5.33, 11.44], [1.41, 7.51, 11.56], [-4.47, 4.9, 11.44], [0.22, 0.74, 11.45], [6.47, 3.55, 11.44], [2.79, 0.81, 11.45], [-3.42, 7.31, 13.39], [-1.34, 5.12, 13.29], [-0.45, 7.99, 13.3], [0.82, 2.91, 13.29], [1.67, 5.86, 13.23], [8.8, 2.18, 13.28], [3.76, 3.64, 13.32], [-4.25, 4.4, 13.3], [6.68, 4.31, 13.24], [-2.99, 5.6, 13.91], [-0.91, 3.38, 13.72], [-0.04, 6.28, 13.83], [1.22, 1.22, 13.91], [2.07, 4.13, 13.87], [2.93, 7.06, 13.89], [4.18, 1.94, 13.9], [5.03, 4.87, 13.81], [7.11, 2.66, 13.9], [-2.98, 5.59, 15.81], [-0.88, 3.39, 15.72], [-0.02, 6.31, 15.76], [1.23, 1.21, 15.81], [2.08, 4.14, 15.78], [2.92, 7.05, 15.79], [4.19, 1.94, 15.8], [5.03, 4.87, 15.76], [7.13, 2.66, 15.79], [-3.4, 7.3, 16.39], [-1.28, 5.08, 16.34], [-0.44, 8.0, 16.38], [0.8, 2.92, 16.36], [1.66, 5.83, 16.38], [2.5, 8.75, 16.4], [3.77, 3.65, 16.37], [4.61, 6.56, 16.38], [6.72, 4.38, 16.34], [-3.38, 7.29, 18.3], [-1.27, 5.09, 18.27], [-0.44, 8.01, 18.29], [0.82, 2.91, 18.28], [1.67, 5.83, 18.29], [2.51, 8.75, 18.3], [3.78, 3.64, 18.29], [4.62, 6.56, 18.29], [6.72, 4.37, 18.27], [-2.96, 5.58, 18.87], [-0.86, 3.39, 18.87], [-0.01, 6.31, 18.88], [1.25, 1.21, 18.89], [2.09, 4.13, 18.88], [2.94, 7.05, 18.89], [4.2, 1.94, 18.88], [5.04, 4.86, 18.87], [7.14, 2.67, 18.88], [-1.04, 3.49, 10.96]], "top_of_the_easiest_route_A": [[5.06, 5.32, 23.73], [-5.07, 5.36, 23.77], [-0.0, 0.98, 23.82], [-1.25, 3.17, 23.73], [-2.55, 5.35, 23.73], [2.51, 0.97, 23.88], [1.28, 3.16, 23.88], [0.02, 5.35, 23.77], [-1.28, 7.52, 23.82], [3.79, 3.14, 23.88], [2.55, 5.34, 23.82], [1.26, 7.53, 23.75], [6.32, 3.14, 23.77], [-2.94, 5.58, 20.79], [-0.85, 3.39, 20.79], [-0.0, 6.32, 20.79], [1.27, 1.2, 20.8], [2.1, 4.13, 20.8], [2.95, 7.04, 20.79], [4.22, 1.95, 20.8], [5.05, 4.87, 20.79], [7.16, 2.67, 20.79], [-3.35, 7.28, 21.42], [-1.26, 5.09, 21.43], [-0.41, 8.02, 21.44], [0.83, 2.9, 21.42], [1.68, 5.84, 21.44], [2.53, 8.74, 21.44], [3.79, 3.66, 21.42], [-4.21, 4.38, 21.43], [6.73, 4.37, 21.43], [6.29, 4.62, 1.12], [-3.84, 4.62, 1.12], [-5.11, 6.81, 1.18], [-0.04, 2.44, 1.17], [-1.3, 4.63, 1.12], [-2.56, 6.8, 1.17], [2.49, 2.44, 1.21], [1.23, 4.64, 1.18], [-0.03, 6.82, 1.16], [5.03, 2.43, 1.18], [3.76, 4.63, 1.16], [2.48, 6.82, 1.15], [7.55, 2.43, 1.16], [-1.34, 1.72, 3.2], [-2.6, 3.91, 3.19], [-3.86, 6.09, 3.22], [1.19, 1.72, 3.23], [-0.08, 3.91, 3.22], [-1.33, 6.09, 3.21], [3.73, 1.71, 3.23], [2.45, 3.91, 3.22], [1.19, 6.1, 3.21], [6.25, 1.72, 3.21], [4.98, 3.92, 3.2], [3.72, 6.11, 3.2], [2.46, 8.29, 3.22], [-2.62, 5.38, 5.29], [2.43, 1.0, 5.28], [1.16, 3.19, 5.29], [-0.11, 5.38, 5.28], [-1.37, 7.57, 5.27], [3.68, 3.19, 5.26], [2.42, 5.38, 5.26], [1.15, 7.57, 5.25], [6.21, 3.2, 5.25], [4.95, 5.39, 5.26], [-5.16, 5.38, 5.28], [-0.1, 1.01, 5.27], [-1.37, 3.19, 5.29], [-1.39, 4.66, 7.38], [-2.67, 6.86, 7.34], [2.38, 2.46, 7.37], [1.11, 4.65, 7.34], [-0.15, 6.86, 7.33], [4.89, 2.48, 7.29], [3.64, 4.66, 7.3], [2.38, 6.83, 7.29], [7.43, 2.48, 7.27], [6.18, 4.67, 7.32], [-3.92, 4.66, 7.34], [-5.18, 6.86, 7.33], [-0.12, 2.46, 7.37], [-0.18, 3.91, 9.48], [-1.48, 6.18, 9.41], [3.65, 1.78, 9.43], [2.38, 3.96, 9.39], [1.04, 6.06, 9.35], [6.12, 1.84, 9.3], [4.88, 3.98, 9.35], [3.64, 6.11, 9.35], [2.37, 8.32, 9.23], [-1.44, 1.74, 9.34], [-2.67, 3.94, 9.48], [-4.0, 6.1, 9.43], [1.1, 1.72, 9.59], [1.28, 3.4, 11.46], [-1.38, 4.91, 11.43], [-1.0, 7.69, 11.45], [3.67, 3.33, 11.42], [2.35, 5.59, 11.43], [-0.28, 10.09, 11.43], [-4.09, 4.59, 11.41], [0.53, 0.06, 11.44], [8.12, 4.52, 11.54], [2.92, 0.68, 11.45], [-3.33, 7.28, 13.37], [-1.23, 5.08, 13.33], [-0.4, 7.99, 13.29], [0.87, 2.9, 13.31], [1.77, 5.79, 13.3], [8.93, 2.17, 13.32], [3.85, 3.6, 13.33], [-4.15, 4.35, 13.31], [6.82, 4.31, 13.18], [-2.9, 5.58, 13.89], [-0.82, 3.39, 13.9], [0.08, 6.29, 13.81], [1.31, 1.2, 13.9], [2.16, 4.11, 13.9], [3.01, 7.03, 13.86], [4.26, 1.91, 13.92], [5.12, 4.83, 13.82], [7.22, 2.6, 13.83], [-2.91, 5.57, 15.8], [-0.82, 3.37, 15.79], [0.04, 6.3, 15.76], [1.3, 1.2, 15.81], [2.14, 4.11, 15.81], [2.99, 7.03, 15.78], [4.25, 1.92, 15.82], [5.1, 4.84, 15.75], [7.2, 2.65, 15.76], [-3.34, 7.28, 16.39], [-1.23, 5.09, 16.37], [-0.38, 7.99, 16.37], [0.87, 2.9, 16.4], [1.72, 5.82, 16.37], [2.56, 8.73, 16.37], [3.84, 3.63, 16.38], [4.67, 6.54, 16.37], [6.77, 4.34, 16.38], [-3.35, 7.28, 18.3], [-1.24, 5.09, 18.28], [-0.4, 8.01, 18.28], [0.86, 2.9, 18.3], [1.71, 5.82, 18.29], [2.54, 8.74, 18.28], [3.81, 3.64, 18.29], [4.66, 6.55, 18.28], [6.76, 4.36, 18.28], [-2.93, 5.58, 18.87], [-0.83, 3.39, 18.88], [0.02, 6.31, 18.88], [1.28, 1.2, 18.89], [2.12, 4.12, 18.89], [2.97, 7.04, 18.88], [4.24, 1.93, 18.88], [5.07, 4.85, 18.88], [7.18, 2.66, 18.88], [1.24, 7.48, 10.91]]}, "notes_on_the_results": {"doubts": ["For F as an interstitial, at the interface: its route along [-101] passes a form with an atom on another element's site, and such routes weren't sought systematically.", "For F as an interstitial, at the interface: its route along [1-21] passes a form with an atom on another element's site, and such routes weren't sought systematically.", "For F as an interstitial, at the interface: its lowest form also has Cu of the clean cell over 0.7 Å from any site, as when the guest pushes an atom aside or takes its place, or the other material flexes."]}, "run_times": ["search for forms and paths on the learned potential PET-MAD, 28 runs (107 to 161 atoms): 2 to 524 s each on 8 vCPUs (AMD EPYC, Intel Xeon).", "search for forms and paths on the learned potential PET-MAD, 2 runs (159 to 161 atoms): 9,641 to 9,992 s each on 16 vCPUs (AMD EPYC, Intel Xeon).", "force constants on the learned potential PET-MAD, from which DFT's optimiser starts, 17 runs (159 to 161 atoms): 46 to 371 s each on 8 vCPUs (AMD EPYC, Intel Xeon).", "r²SCAN relaxations of forms, paths and saddles in the DFT code, 25 runs (159 to 161 atoms): 17 to 216 s each on one H100.", "r²SCAN single point, with a search for lower electronic states, in the DFT code, 28 runs (107 to 161 atoms): 37 to 70 s each on one H100.", "PBEsol stresses of the perfect crystal, for its lattice, in the DFT code (1 atoms): 4 s on 16 vCPUs (AMD EPYC).", "PBEsol single point, with a search for lower electronic states, in the DFT code, 14 runs (107 to 161 atoms): 23 to 46 s each on one H100.", "RPBE stresses of the perfect crystal, for its lattice, in the DFT code (1 atoms): 5 s on 16 vCPUs (AMD EPYC).", "RPBE single point, with a search for lower electronic states, in the DFT code, 14 runs (107 to 161 atoms): 25 to 34 s each on one H100.", "PBEsol single point, with a search for lower electronic states, in the DFT code, 2 runs (108 to 160 atoms): 281 to 619 s each on 16 vCPUs (AMD EPYC, Intel Xeon).", "RPBE single point, with a search for lower electronic states, in the DFT code, 2 runs (108 to 160 atoms): 298 to 701 s each on 16 vCPUs (AMD EPYC, Intel Xeon).", "r²SCAN relaxations of forms, paths and saddles in the DFT code, 7 runs (107 to 109 atoms): 217 to 659 s each on 8 vCPUs (AMD EPYC 9755, Intel Xeon).", "r²SCAN single point, with a search for lower electronic states, in the DFT code (108 atoms): 474 s on 16 vCPUs (AMD EPYC)."]}